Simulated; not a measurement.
{"formula": "FeNbF6", "space_group": "P-1", "property": "magnetic ordering temperature, exchange couplings and magnons", "method": {"name": "r²SCAN+U (U = 2.5 eV on Fe) fit to collinear orders' energies, with a classical Monte Carlo", "program": "The DFT code and UppASD 6.0.2", "known_error": "On oxides and fluorides with a U it was mostly too low, and came within a quarter of the measured ordering temperature for 7 of 9 in our first test but only 1 of 11 in a second, where it gave 0.1 to 2 times the measured one, and it was far too high for a ferromagnetic iodide."}, "notes": ["These values belong to the calculated collinear order, which may well not be the real one, and another order would have others.", "The couplings are from the energies of collinear orders, with the relaxed crystal held. 15 runs were made, in cells of up to 32 atoms. The k-meshes have 48 to 180 points.", "In a ferrimagnet the Curie–Weiss temperature describes only the susceptibility far above the transition, and says little about the transition itself.", "The Curie–Weiss temperature is much rougher than an ordering temperature, and can have the wrong sign where couplings compete.", "A coupling's neighbours are the number of such pairs that an atom of its first site has, on average.", "With a U the couplings and magnons may still be too strong. Classical spins order too low, which can hide that in the temperature.", "The remaining notes are on the crystal's structure and ground state.", "A non-collinear magnetic order, of which none was calculated, may be lower.", "r²SCAN+U can choose the wrong magnetic order, or give one to a crystal that really has none.", "With a U, an order of the d orbitals can distort a crystal far more than it really does."], "caution": "The crystal's structure or ground state is in some doubt; see the notes after the results.", "values": {"curie_temperature_K": 52, "mean_field_temperature_K": 80, "curie_weiss_temperature_K": -41, "model_keeps_the_order": true, "magnon_bandwidth_meV": 43, "spin_wave_stiffness_meV_Å2": 55, "exchange_stiffness_pJ_per_m": 0.58, "mean_spins_with_what_they_induce_μB": {"Fe": 4.0, "Nb": 1.0}, "chief_couplings": [{"pair": "Fe–Nb", "distance_Å": 3.82, "neighbours": 2, "spins": "opposed", "J_meV": -6.3}, {"pair": "Fe–Nb", "distance_Å": 3.88, "neighbours": 2, "spins": "opposed", "J_meV": -1.92}, {"pair": "Fe–Nb", "distance_Å": 3.9, "neighbours": 2, "spins": "opposed", "J_meV": -2.31}, {"pair": "Fe–Fe", "distance_Å": 5.17, "neighbours": 2, "spins": "parallel", "J_meV": 0.09}, {"pair": "Fe–Fe", "distance_Å": 5.21, "neighbours": 2, "spins": "parallel", "J_meV": -0.49}, {"pair": "Nb–Nb", "distance_Å": 5.17, "neighbours": 2, "spins": "parallel", "J_meV": -0.15}, {"pair": "Nb–Nb", "distance_Å": 5.21, "neighbours": 2, "spins": "parallel", "J_meV": 0.1}]}, "structure": {"cell": {"a": 5.168, "b": 5.205, "c": 5.568, "alpha": 63.75, "beta": 65, "gamma": 62}, "sites": [["Fe", "1a", 0, 0, 0], ["Nb", "1h", 0.5, 0.5, 0.5], ["F", "2i", 0.1435, 0.3745, 0.7379], ["F", "2i", 0.2533, 0.8702, 0.2515], ["F", "2i", 0.3665, 0.7384, 0.7497]], "relaxed_in": "r²SCAN+U (U = 2.5 eV on Fe)", "starting_structure": "a calculated one from the Materials Project"}, "ground_state": {"method": "r²SCAN+U", "program": "dft", "energy_above_hull_meV_per_atom": 2, "magnetic_order": "ferrimagnetic"}, "notes_on_the_results": {"notes": ["They are fitted to E = −Σ J e·e over pairs of unit vectors, so a positive J favours parallel spins. There are 7 couplings, out to 5.2 Å, which take in those of longer bonds. The fit misses the energies by 0.03 meV per spin, where those energies span 21 meV per spin.", "All of one atom's couplings add up to: Fe +20.3, Nb +21.0 meV. In such a sum each counts as positive where it favours this order. In the model, parallel spins lie 21 meV per spin above this order, with the structure held.", "In the model this order is stable against every small turn, so no spiral, canting or other order lies lower.", "The magnons are from linear spin-wave theory without anisotropy. Their stiffness is the geometric mean of three principal values that run from 29 to 120 meV Å².", "With the same couplings, quantum spins that all had one S would have mean-field and Curie–Weiss temperatures (S + 1)/S times as large as these classical ones. But the model's moments differ in size, and if the real spins do too, no such factor holds.", "The remaining notes are on the crystal's structure and ground state.", "The crystal's relaxation began in space group R-3 with 8 atoms in the primitive cell, and didn't keep that symmetry.", "The crystal has moments on Nb, which has no U, and in our tests on such compounds the gap in r²SCAN+U was typically a third of HSE06's."]}, "run_times": {"this_property": ["r²SCAN+U single point, 15 runs (spin-polarised): from 8 s (8 atoms, 180 k-points) to 37 s (32 atoms, 48 k-points) on 16 vCPUs (AMD EPYC), summing to 3.7 min.", "UppASD, classical Heisenberg Monte Carlo temperature scan with the model's ground state and spin waves (2 spins and 10 couplings per cell, supercells of some thousands of spins): 14 s on 16 vCPUs (Intel Xeon).", "Together these used 63 vCPU-minutes."]}}